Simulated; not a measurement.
{"material": "amorphous Sn₀.₉La₀.₁O₁.₉₅ on SiGe", "family": "amorphous insulators on silicon, germanium and other cubic channels", "design": {"channel": "SiGe", "host": "Sn", "guest": "La", "share": 0.1, "nitrogen": 0}, "what": "one periodic stack of amorphous Sn₀.₉La₀.₁O₁.₉₅ and SiGe(001), with two interfaces", "formula": "La4Sn38Ge44O98Si44", "method": "A stack is periodic, with two abrupt interfaces on SiGe(001), and has no native oxide, interlayer, hydrogen or fixed charge. The insulator has just enough extra anions to take the electrons of the faces' cut bonds. The channel is an unstrained, ordered cell of eight atoms, and not a random alloy. The insulator was melted and quenched between the faces by the learned potential PET-MAD, with every mass set to 25 u, under restraints that keep the channel whole, its back bonds free of anions, the anions apart and the film unpolarised. Then r²SCAN relaxed it for up to about eight steps at one k-point, with the channel's inner planes held, and lined up the two sides by the potentials at their atoms. The insulator's edges are medians over 6 cells of the glass alone, which PET-MAD quenched and r²SCAN relaxed. They are from PBE0 with 1/ε∞ of exact exchange, in one snapshot of PET-MAD's zero-point and 300 K vibrations. The channel's edges are HSE06's at r²SCAN's lattice, with the valence edge raised as spin–orbit coupling raises r²SCAN's. The code is our DFT code, but for the channel's lattice and spin–orbit shift and the glass's ε∞, which are VASP's.", "check_against_measurements": {"summary": "This method failed its check, against internal photoemission from one group on 12 channels and photoemission from seven groups on silicon. Between channels, a change in the insulator's conduction edge over the channel's valence edge was 0.68 eV off (root mean square), where 0.5 was allowed and predicting no change gives 0.70. A change of insulator was 0.69 eV off for electrons, against 0.64, and 0.87 for holes, against 0.92. Without silica, both were about twice as far off as predicting no change. Against internal photoemission, the conduction edges of insulators other than silica lay 0.5 eV too low on silicon, on average, and 0.5 eV too high on germanium. Barriers for holes were 0.7 eV too high on average, and Al₂O₃'s and HfO₂'s on silicon 0.9 to 2.3 eV too high. Nine of the alloy channels weren't compared, SiGe among them. The channel's gap, which the barrier for electrons subtracts, is unchecked, as are the density, the permittivity and the bonds.", "properties": {}}, "caveats": ["The potential feels no long-range field, and it sets where the ions near the interface end up, and so the interface's dipole. Melting eight pairs again in r²SCAN moved their mean barriers by up to 0.7 eV, and the standard errors leave that out.", "A stack has a gap if r²SCAN gives it over 0.3 eV at its one k-point. The others are averaged in, and the mean is unsound if they are the majority.", "By our own rule, a cell is partly crystallised if its cations' strongest Bragg peak is over half a perfect crystal's. Glassy ones have 0.15 to 0.4 of it, and some lie between.", "The hybrid's gaps of these glasses can miss those of real films by about 2 eV either way. Silica's is 9.9 eV against a measured 8.9 (Afanas'ev and Stesmans, 2000)."], "this_stack": {"electron_barrier_ev": -0.908, "hole_barrier_ev": 3.388, "r2scan_gap_at_one_k_point_ev": 0.368}, "mean_of_all_stacks": {"electron_barrier_ev": -0.892, "hole_barrier_ev": 3.372, "percent_with_a_gap": 50.0}, "partly_crystallised": false, "strongest_bragg_peak_of_the_cations": 0.158, "mean_atom_of_the_channel_faces": {"bonds_to_insulator_anions": 2.25, "bonds_to_insulator_cations": 0.0, "bonds_along_the_face": 0.0, "share_with_under_four_bonds": 0.0}, "largest_force_left_ev_angstrom": 0.561, "quench_ps": 14.1, "structure_from_learned_potential": {"lattice_angstrom": [[11.106, 0.0, 0.0], [0.0, 11.106, 0.0], [0.0, 0.0, 33.214]], "sites_fractional": [["Si", 0.9622, 0.0336, 0.4436], ["Ge", 0.2778, 0.2744, 0.4159], ["Si", 0.9932, 0.443, 0.4272], ["Ge", 0.269, 0.7823, 0.4165], ["Si", 0.4863, 0.9776, 0.423], ["Ge", 0.7506, 0.2721, 0.4151], ["Si", 0.5104, 0.5167, 0.4245], ["Ge", 0.7211, 0.7379, 0.4191], ["Si", 0.1206, 0.3689, 0.3762], ["Ge", 0.3895, 0.1207, 0.3784], ["Si", 0.116, 0.8965, 0.3796], ["Ge", 0.3817, 0.6279, 0.3783], ["Si", 0.6124, 0.3883, 0.3757], ["Ge", 0.8779, 0.1137, 0.3805], ["Si", 0.6127, 0.8766, 0.3762], ["Ge", 0.8826, 0.6466, 0.3792], ["Si", 0.0003, 0.2415, 0.3359], ["Ge", 0.2484, 0.0042, 0.3359], ["Si", 0.014, 0.761, 0.3357], ["Ge", 0.2464, 0.5042, 0.3366], ["Si", 0.5047, 0.2512, 0.335], ["Ge", 0.7455, 0.9993, 0.3362], ["Si", 0.5007, 0.7476, 0.334], ["Ge", 0.7526, 0.5048, 0.3365], ["Si", 0.1223, 0.125, 0.2926], ["Ge", 0.3778, 0.375, 0.2926], ["Si", 0.1223, 0.625, 0.2926], ["Ge", 0.3778, 0.875, 0.2926], ["Si", 0.6223, 0.125, 0.2926], ["Ge", 0.8778, 0.375, 0.2926], ["Si", 0.6223, 0.625, 0.2926], ["Ge", 0.8778, 0.875, 0.2926], ["Si", 0.0027, 0.0, 0.2508], ["Ge", 0.2472, 0.25, 0.2508], ["Si", 0.0027, 0.5, 0.2508], ["Ge", 0.2472, 0.75, 0.2508], ["Si", 0.5027, 0.0, 0.2508], ["Ge", 0.7472, 0.25, 0.2508], ["Si", 0.5027, 0.5, 0.2508], ["Ge", 0.7472, 0.75, 0.2508], ["Si", 0.1223, 0.375, 0.209], ["Ge", 0.3778, 0.125, 0.209], ["Si", 0.1223, 0.875, 0.209], ["Ge", 0.3778, 0.625, 0.209], ["Si", 0.6223, 0.375, 0.209], ["Ge", 0.8778, 0.125, 0.209], ["Si", 0.6223, 0.875, 0.209], ["Ge", 0.8778, 0.625, 0.209], ["Si", 0.0027, 0.25, 0.1672], ["Ge", 0.2472, 0.0, 0.1672], ["Si", 0.0027, 0.75, 0.1672], ["Ge", 0.2472, 0.5, 0.1672], ["Si", 0.5027, 0.25, 0.1672], ["Ge", 0.7472, 0.0, 0.1672], ["Si", 0.5027, 0.75, 0.1672], ["Ge", 0.7472, 0.5, 0.1672], ["Si", 0.1223, 0.125, 0.1254], ["Ge", 0.3778, 0.375, 0.1254], ["Si", 0.1223, 0.625, 0.1254], ["Ge", 0.3778, 0.875, 0.1254], ["Si", 0.6223, 0.125, 0.1254], ["Ge", 0.8778, 0.375, 0.1254], ["Si", 0.6223, 0.625, 0.1254], ["Ge", 0.8778, 0.875, 0.1254], ["Si", 0.0084, 0.9957, 0.0832], ["Ge", 0.2514, 0.246, 0.0825], ["Si", 0.0099, 0.4987, 0.0842], ["Ge", 0.2536, 0.7375, 0.0819], ["Si", 0.5085, 0.9979, 0.0835], ["Ge", 0.7518, 0.2405, 0.0822], ["Si", 0.511, 0.4921, 0.0829], ["Ge", 0.7443, 0.7492, 0.0845], ["Si", 0.132, 0.3767, 0.0418], ["Ge", 0.3754, 0.1067, 0.041], ["Si", 0.1216, 0.8614, 0.042], ["Ge", 0.3944, 0.6145, 0.0399], ["Si", 0.6212, 0.3583, 0.0395], ["Ge", 0.8931, 0.1245, 0.0406], ["Si", 0.624, 0.8728, 0.0414], ["Ge", 0.8791, 0.6244, 0.0467], ["Si", 0.9998, 0.2699, 0.0004], ["Ge", 0.2642, 0.9613, 0.9989], ["Si", 0.9734, 0.7614, 0.0026], ["Ge", 0.2908, 0.4627, 0.9979], ["Si", 0.5131, 0.2682, 0.9836], ["Ge", 0.7745, 0.9795, 0.0015], ["Si", 0.4902, 0.764, 0.999], ["Ge", 0.7787, 0.4714, 0.0068], ["Sn", 0.6457, 0.9888, 0.8155], ["O", 0.0906, 0.3748, 0.7946], ["O", 0.1976, 0.0056, 0.6827], ["O", 0.6457, 0.174, 0.5528], ["O", 0.9721, 0.0821, 0.7261], ["Sn", 0.0899, 0.2542, 0.5006], ["O", 0.8383, 0.7486, 0.8984], ["O", 0.1988, 0.8292, 0.55], ["Sn", 0.0004, 0.7035, 0.7677], ["O", 0.2009, 0.5293, 0.8577], ["Sn", 0.6958, 0.7665, 0.7311], ["O", 0.3959, 0.2097, 0.7965], ["Sn", 0.7908, 0.9188, 0.8957], ["O", 0.7103, 0.519, 0.8014], ["O", 0.3797, 0.888, 0.437], ["O", 0.3869, 0.6893, 0.8018], ["O", 0.374, 0.6276, 0.5956], ["O", 0.0272, 0.8823, 0.7847], ["O", 0.7274, 0.9633, 0.533], ["O", 0.5207, 0.1366, 0.6177], ["Sn", 0.788, 0.7918, 0.6425], ["O", 0.5471, 0.6694, 0.7498], ["La", 0.4159, 0.0405, 0.6702], ["Sn", 0.5894, 0.0917, 0.9202], ["O", 0.3496, 0.4438, 0.7513], ["O", 0.4821, 0.9697, 0.5445], ["O", 0.0335, 0.5656, 0.7241], ["O", 0.2269, 0.7066, 0.4598], ["O", 0.8485, 0.2827, 0.7503], ["O", 0.4329, 0.8708, 0.6199], ["O", 0.0611, 0.2686, 0.8739], ["O", 0.7401, 0.0192, 0.9493], ["O", 0.3637, 0.6879, 0.8863], ["O", 0.7601, 0.7611, 0.4698], ["O", 0.0106, 0.6766, 0.9657], ["Sn", 0.8548, 0.8737, 0.5021], ["O", 0.6014, 0.8904, 0.9012], ["O", 0.7753, 0.8688, 0.8357], ["Sn", 0.6852, 0.4085, 0.9051], ["O", 0.6255, 0.6122, 0.4213], ["O", 0.2564, 0.2661, 0.4709], ["O", 0.1697, 0.6422, 0.7816], ["O", 0.631, 0.3221, 0.8521], ["O", 0.164, 0.501, 0.647], ["O", 0.3471, 0.2516, 0.6875], ["O", 0.053, 0.1427, 0.4523], ["Sn", 0.0322, 0.4398, 0.8499], ["O", 0.7567, 0.5214, 0.9558], ["O", 0.6997, 0.6921, 0.6025], ["O", 0.4704, 0.9568, 0.8167], ["O", 0.003, 0.9417, 0.607], ["Sn", 0.1746, 0.4743, 0.7517], ["O", 0.0555, 0.7961, 0.7158], ["O", 0.9577, 0.7137, 0.6368], ["O", 0.1952, 0.7628, 0.6362], ["O", 0.0541, 0.4262, 0.4713], ["O", 0.4576, 0.1274, 0.8822], ["Sn", 0.1176, 0.0512, 0.6309], ["O", 0.2758, 0.8995, 0.7621], ["O", 0.9938, 0.8993, 0.4619], ["O", 0.3787, 0.3242, 0.9878], ["O", 0.8036, 0.273, 0.9133], ["Sn", 0.5406, 0.7155, 0.8993], ["O", 0.2508, 0.4844, 0.5254], ["O", 0.1235, 0.3287, 0.7183], ["O", 0.7851, 0.5382, 0.8799], ["O", 0.82, 0.7145, 0.7715], ["O", 0.8935, 0.3668, 0.9938], ["Sn", 0.7319, 0.3329, 0.7949], ["Sn", 0.5303, 0.5545, 0.7977], ["La", 0.0923, 0.6334, 0.4985], ["O", 0.4458, 0.8354, 0.6975], ["La", 0.7507, 0.0862, 0.7219], ["O", 0.2254, 0.0039, 0.9517], ["O", 0.8779, 0.8626, 0.987], ["O", 0.4403, 0.2899, 0.5317], ["Sn", 0.1089, 0.9632, 0.7339], ["O", 0.8634, 0.382, 0.4262], ["O", 0.9627, 0.1159, 0.8152], ["Sn", 0.3215, 0.0411, 0.8004], ["Sn", 0.0627, 0.7774, 0.5883], ["O", 0.9515, 0.0143, 0.8875], ["O", 0.0721, 0.2151, 0.9645], ["O", 0.1764, 0.1079, 0.7672], ["O", 0.7145, 0.0765, 0.8714], ["O", 0.0812, 0.2216, 0.6371], ["O", 0.798, 0.8797, 0.6967], ["O", 0.3171, 0.3538, 0.6088], ["O", 0.214, 0.0435, 0.8484], ["Sn", 0.4565, 0.2821, 0.8489], ["Sn", 0.3377, 0.9131, 0.571], ["O", 0.5099, 0.1202, 0.9799], ["O", 0.5342, 0.5256, 0.9087], ["Sn", 0.8942, 0.1948, 0.8689], ["Sn", 0.378, 0.7203, 0.6493], ["Sn", 0.2389, 0.6944, 0.8374], ["O", 0.6032, 0.6859, 0.8426], ["O", 0.8376, 0.0479, 0.4729], ["Sn", 0.0191, 0.2229, 0.7636], ["O", 0.4981, 0.5178, 0.4742], ["O", 0.0179, 0.4876, 0.9069], ["Sn", 0.6173, 0.0124, 0.5816], ["Sn", 0.5902, 0.5839, 0.6341], ["O", 0.3806, 0.8534, 0.9893], ["O", 0.5624, 0.0294, 0.4598], ["Sn", 0.44, 0.2875, 0.7393], ["O", 0.5999, 0.4142, 0.6107], ["O", 0.097, 0.6035, 0.5713], ["O", 0.951, 0.7708, 0.5385], ["O", 0.5815, 0.2913, 0.9403], ["Sn", 0.2454, 0.5115, 0.5865], ["O", 0.6885, 0.2585, 0.4643], ["O", 0.6587, 0.9236, 0.7587], ["O", 0.7139, 0.6636, 0.682], ["O", 0.2732, 0.0532, 0.6028], ["O", 0.2686, 0.5188, 0.9499], ["Sn", 0.3473, 0.5039, 0.8962], ["Sn", 0.0984, 0.6614, 0.6755], ["O", 0.5397, 0.1502, 0.7188], ["Sn", 0.0532, 0.965, 0.8376], ["O", 0.4285, 0.4612, 0.8363], ["Sn", 0.4995, 0.2901, 0.5867], ["Sn", 0.7851, 0.6637, 0.8332], ["O", 0.5582, 0.7156, 0.9599], ["Sn", 0.6756, 0.1119, 0.4966], ["O", 0.8728, 0.3436, 0.8331], ["O", 0.1215, 0.8083, 0.858], ["O", 0.2794, 0.656, 0.703], ["O", 0.6935, 0.1469, 0.7908], ["Sn", 0.375, 0.752, 0.7449], ["Sn", 0.9004, 0.6002, 0.925], ["La", 0.2061, 0.167, 0.9126], ["O", 0.3864, 0.3924, 0.4286], ["O", 0.5707, 0.3805, 0.7676], ["O", 0.7089, 0.9539, 0.6279], ["O", 0.3383, 0.3263, 0.8925], ["O", 0.9602, 0.608, 0.8227], ["Sn", 0.2036, 0.3269, 0.6616], ["O", 0.9774, 0.5891, 0.4215], ["Sn", 0.3751, 0.4007, 0.4921]]}, "structure_after_r2scan": {"lattice_angstrom": [[11.106, 0.0, 0.0], [0.0, 11.106, 0.0], [0.0, 0.0, 33.214]], "sites_fractional": [["Si", 0.9577, 0.0477, 0.4446], ["Ge", 0.2791, 0.2813, 0.4179], ["Si", 0.9928, 0.4464, 0.426], ["Ge", 0.2695, 0.7822, 0.4179], ["Si", 0.4834, 0.9794, 0.4201], ["Ge", 0.7478, 0.2792, 0.4127], ["Si", 0.5051, 0.5203, 0.4247], ["Ge", 0.72, 0.7352, 0.4179], ["Si", 0.1228, 0.3694, 0.3771], ["Ge", 0.3855, 0.1264, 0.3794], ["Si", 0.1248, 0.8858, 0.3762], ["Ge", 0.3782, 0.6291, 0.3765], ["Si", 0.6087, 0.392, 0.3736], ["Ge", 0.8773, 0.1168, 0.3797], ["Si", 0.6129, 0.8758, 0.3764], ["Ge", 0.8797, 0.6475, 0.3781], ["Si", 0.0021, 0.2435, 0.336], ["Ge", 0.2502, 0.0074, 0.3356], ["Si", 0.0105, 0.7578, 0.3348], ["Ge", 0.2452, 0.502, 0.3359], ["Si", 0.5028, 0.2514, 0.3346], ["Ge", 0.7455, 0.9982, 0.3361], ["Si", 0.501, 0.7489, 0.3338], ["Ge", 0.7531, 0.5058, 0.3359], ["Si", 0.1223, 0.125, 0.2926], ["Ge", 0.3778, 0.375, 0.2926], ["Si", 0.1223, 0.625, 0.2926], ["Ge", 0.3778, 0.875, 0.2926], ["Si", 0.6223, 0.125, 0.2926], ["Ge", 0.8778, 0.375, 0.2926], ["Si", 0.6223, 0.625, 0.2926], ["Ge", 0.8778, 0.875, 0.2926], ["Si", 0.0027, 0.0, 0.2508], ["Ge", 0.2472, 0.25, 0.2508], ["Si", 0.0027, 0.5, 0.2508], ["Ge", 0.2472, 0.75, 0.2508], ["Si", 0.5027, 0.0, 0.2508], ["Ge", 0.7472, 0.25, 0.2508], ["Si", 0.5027, 0.5, 0.2508], ["Ge", 0.7472, 0.75, 0.2508], ["Si", 0.1223, 0.375, 0.209], ["Ge", 0.3778, 0.125, 0.209], ["Si", 0.1223, 0.875, 0.209], ["Ge", 0.3778, 0.625, 0.209], ["Si", 0.6223, 0.375, 0.209], ["Ge", 0.8778, 0.125, 0.209], ["Si", 0.6223, 0.875, 0.209], ["Ge", 0.8778, 0.625, 0.209], ["Si", 0.0027, 0.25, 0.1672], ["Ge", 0.2472, 0.0, 0.1672], ["Si", 0.0027, 0.75, 0.1672], ["Ge", 0.2472, 0.5, 0.1672], ["Si", 0.5027, 0.25, 0.1672], ["Ge", 0.7472, 0.0, 0.1672], ["Si", 0.5027, 0.75, 0.1672], ["Ge", 0.7472, 0.5, 0.1672], ["Si", 0.1223, 0.125, 0.1254], ["Ge", 0.3778, 0.375, 0.1254], ["Si", 0.1223, 0.625, 0.1254], ["Ge", 0.3778, 0.875, 0.1254], ["Si", 0.6223, 0.125, 0.1254], ["Ge", 0.8778, 0.375, 0.1254], ["Si", 0.6223, 0.625, 0.1254], ["Ge", 0.8778, 0.875, 0.1254], ["Si", 0.0028, 0.9998, 0.0817], ["Ge", 0.2494, 0.2498, 0.082], ["Si", 0.005, 0.5015, 0.0849], ["Ge", 0.2467, 0.7468, 0.0817], ["Si", 0.5056, 0.9979, 0.0846], ["Ge", 0.7459, 0.246, 0.0826], ["Si", 0.502, 0.5039, 0.0839], ["Ge", 0.7426, 0.7512, 0.0847], ["Si", 0.1209, 0.378, 0.0422], ["Ge", 0.3743, 0.1075, 0.0415], ["Si", 0.1165, 0.8676, 0.0385], ["Ge", 0.3832, 0.6255, 0.0396], ["Si", 0.6173, 0.3765, 0.0429], ["Ge", 0.8795, 0.1263, 0.0391], ["Si", 0.6193, 0.8736, 0.0413], ["Ge", 0.8786, 0.6292, 0.0462], ["Si", 0.9849, 0.2742, 0.001], ["Ge", 0.2654, 0.969, 0.9981], ["Si", 0.9657, 0.766, 0.001], ["Ge", 0.2679, 0.4798, 0.0001], ["Si", 0.4988, 0.297, 0.9907], ["Ge", 0.7611, 0.9801, 0.9991], ["Si", 0.4851, 0.7698, 0.9984], ["Ge", 0.7724, 0.4787, 0.0081], ["Sn", 0.6184, 0.0025, 0.8137], ["O", 0.0621, 0.3891, 0.7945], ["O", 0.1724, 0.0251, 0.6834], ["O", 0.6512, 0.1846, 0.5481], ["O", 0.9478, 0.1017, 0.725], ["Sn", 0.0863, 0.2654, 0.502], ["O", 0.8151, 0.7584, 0.8956], ["O", 0.1829, 0.8562, 0.5506], ["Sn", 0.9742, 0.7188, 0.7683], ["O", 0.1729, 0.5339, 0.858], ["Sn", 0.6783, 0.7874, 0.7294], ["O", 0.3592, 0.2327, 0.7885], ["Sn", 0.7563, 0.9276, 0.8948], ["O", 0.6848, 0.5338, 0.7999], ["O", 0.3784, 0.8892, 0.436], ["O", 0.3563, 0.7031, 0.8011], ["O", 0.3672, 0.6391, 0.6032], ["O", 0.9942, 0.8969, 0.7847], ["O", 0.7012, 0.9613, 0.5275], ["O", 0.5028, 0.1593, 0.6141], ["Sn", 0.7685, 0.8091, 0.64], ["O", 0.5287, 0.6997, 0.7516], ["La", 0.3949, 0.068, 0.6693], ["Sn", 0.5144, 0.0627, 0.9151], ["O", 0.3194, 0.4676, 0.7435], ["O", 0.459, 0.9962, 0.5439], ["O", 0.0143, 0.5868, 0.7225], ["O", 0.2215, 0.7058, 0.4603], ["O", 0.8213, 0.2982, 0.751], ["O", 0.4088, 0.8949, 0.6214], ["O", 0.0324, 0.2783, 0.872], ["O", 0.7119, 0.006, 0.9481], ["O", 0.3342, 0.6923, 0.8867], ["O", 0.7644, 0.7581, 0.4683], ["O", 0.9924, 0.6832, 0.9621], ["Sn", 0.8413, 0.8838, 0.5002], ["O", 0.564, 0.8853, 0.8936], ["O", 0.7466, 0.8738, 0.834], ["Sn", 0.6558, 0.4117, 0.9082], ["O", 0.6265, 0.6066, 0.4202], ["O", 0.2559, 0.281, 0.4736], ["O", 0.1369, 0.6501, 0.7838], ["O", 0.6014, 0.3378, 0.8517], ["O", 0.1473, 0.528, 0.6483], ["O", 0.3189, 0.2742, 0.6844], ["O", 0.0535, 0.1526, 0.4535], ["Sn", 0.0005, 0.451, 0.8498], ["O", 0.7356, 0.5275, 0.9575], ["O", 0.6798, 0.7058, 0.6007], ["O", 0.4458, 0.954, 0.7973], ["O", 0.9855, 0.9661, 0.6049], ["Sn", 0.1461, 0.4891, 0.7525], ["O", 0.0258, 0.8184, 0.716], ["O", 0.9405, 0.7371, 0.6358], ["O", 0.178, 0.7828, 0.6353], ["O", 0.046, 0.4327, 0.4715], ["O", 0.4145, 0.124, 0.8567], ["Sn", 0.0936, 0.0751, 0.6321], ["O", 0.2411, 0.9241, 0.7651], ["O", 0.9832, 0.909, 0.4593], ["O", 0.3642, 0.3528, 0.9907], ["O", 0.7802, 0.2821, 0.9124], ["Sn", 0.513, 0.7119, 0.8996], ["O", 0.2399, 0.5048, 0.5271], ["O", 0.0917, 0.3466, 0.7183], ["O", 0.7475, 0.5488, 0.8814], ["O", 0.796, 0.7234, 0.769], ["O", 0.8815, 0.3728, 0.9916], ["Sn", 0.7013, 0.3489, 0.7953], ["Sn", 0.5043, 0.5741, 0.7971], ["La", 0.0748, 0.6457, 0.4971], ["O", 0.4384, 0.8741, 0.7003], ["La", 0.7275, 0.1121, 0.7209], ["O", 0.2478, 0.0304, 0.9507], ["O", 0.8691, 0.8661, 0.986], ["O", 0.4467, 0.3288, 0.536], ["Sn", 0.0833, 0.9833, 0.7356], ["O", 0.8623, 0.3874, 0.4223], ["O", 0.9274, 0.1245, 0.8148], ["Sn", 0.2994, 0.0634, 0.8054], ["Sn", 0.0465, 0.8007, 0.5879], ["O", 0.9188, 0.023, 0.8865], ["O", 0.0508, 0.2173, 0.9634], ["O", 0.1433, 0.1271, 0.7703], ["O", 0.6767, 0.0789, 0.8682], ["O", 0.0556, 0.2456, 0.6356], ["O", 0.7726, 0.8995, 0.6926], ["O", 0.2869, 0.3751, 0.6083], ["O", 0.179, 0.0497, 0.8495], ["Sn", 0.4289, 0.2996, 0.8421], ["Sn", 0.318, 0.9429, 0.5725], ["O", 0.4823, 0.1559, 0.003], ["O", 0.5014, 0.5282, 0.9082], ["Sn", 0.8651, 0.2037, 0.8684], ["Sn", 0.3609, 0.7508, 0.655], ["Sn", 0.2118, 0.7, 0.8386], ["O", 0.573, 0.6911, 0.8419], ["O", 0.8366, 0.0626, 0.4748], ["Sn", 0.99, 0.2363, 0.7659], ["O", 0.4861, 0.5389, 0.4738], ["O", 0.9835, 0.4978, 0.9057], ["Sn", 0.6038, 0.0353, 0.5772], ["Sn", 0.564, 0.6134, 0.6345], ["O", 0.3795, 0.8606, 0.9846], ["O", 0.559, 0.0385, 0.4559], ["Sn", 0.4136, 0.3121, 0.7358], ["O", 0.5665, 0.4374, 0.6214], ["O", 0.0842, 0.6279, 0.5703], ["O", 0.9393, 0.7888, 0.5377], ["O", 0.5609, 0.3094, 0.9472], ["Sn", 0.2294, 0.5396, 0.588], ["O", 0.6843, 0.2672, 0.4611], ["O", 0.6547, 0.9457, 0.7573], ["O", 0.6877, 0.6817, 0.68], ["O", 0.2497, 0.0818, 0.6035], ["O", 0.2355, 0.5234, 0.9504], ["Sn", 0.3159, 0.5075, 0.8979], ["Sn", 0.0835, 0.6905, 0.6771], ["O", 0.52, 0.1832, 0.7126], ["Sn", 0.0204, 0.9726, 0.8381], ["O", 0.3955, 0.4763, 0.8322], ["Sn", 0.4622, 0.322, 0.5939], ["Sn", 0.7568, 0.6747, 0.8343], ["O", 0.5517, 0.7202, 0.9586], ["Sn", 0.6691, 0.121, 0.4933], ["O", 0.8447, 0.3538, 0.8322], ["O", 0.0915, 0.8142, 0.8566], ["O", 0.2633, 0.7076, 0.7063], ["O", 0.6546, 0.1666, 0.7888], ["Sn", 0.3716, 0.8048, 0.7511], ["Sn", 0.8693, 0.6116, 0.9255], ["La", 0.1794, 0.1808, 0.9122], ["O", 0.3891, 0.3991, 0.4301], ["O", 0.5414, 0.4025, 0.7658], ["O", 0.6938, 0.9685, 0.6219], ["O", 0.3238, 0.33, 0.8909], ["O", 0.9288, 0.6179, 0.8224], ["Sn", 0.171, 0.3517, 0.663], ["O", 0.9782, 0.5922, 0.4196], ["Sn", 0.3666, 0.4224, 0.4943]]}, "definitions": "The barrier for holes is the channel's valence edge less the insulator's, and that for electrons is the insulator's conduction edge less the channel's. By our own rule, the glass's valence edge passes over one filled level for every 20 anions, which in oxides usually puts it 0.2 to 0.7 eV under the highest, and with nitrogen can put it further. Its conduction edge passes over up to as many empty levels that are spread over fewer than ten atoms.", "run_times": ["r²SCAN and HSE06 on the channel's crystal in our DFT code (8 atoms): 40 s on 16 vCPUs (AMD EPYC).", "melt, quench and vibrations of the glass with PET-MAD, 6 runs (109 atoms): 833 to 1,962 s each on 4 vCPUs (AMD EPYC, Intel Xeon).", "r²SCAN relaxation of the glass in our DFT code, 6 runs (109 atoms): 320 to 971 s each on 16 vCPUs (Intel Xeon).", "levels of the glass in our DFT code, once with HSE06 and twice with dielectric-dependent PBE0, 6 runs (109 atoms): 353 to 1,019 s each on 16 vCPUs (AMD EPYC, Intel Xeon).", "melt and quench of the insulator on the channel with PET-MAD, 10 runs (228 atoms): 591 to 2,009 s each on 16 vCPUs (AMD EPYC, Intel Xeon).", "r²SCAN relaxation of the stack in our DFT code, 10 runs (228 atoms): 285 to 948 s each on 16 vCPUs (AMD EPYC, Intel Xeon)."]}